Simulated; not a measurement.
{"formula": "BaCuSn2", "space_group": "Cmcm", "property": "relaxed structure and formation energy", "method": {"name": "r²SCAN", "program": "dft", "known_error": "On alloys and other crystals with few anions or none in our tests, it missed measured formation enthalpies by 0.05 eV per atom and volumes by 1.5% on average. Its competing phases and elements may have used any of our builds. Put on one zero, their energies agreed within 0.13 meV per atom in nine of ten, but about one magnetic run in fifty ended in another state."}, "notes": ["A learned potential took the relaxation's first steps, and DFT finished it. No distortion of lower symmetry was looked for, except any that an order of spins or orbitals brings, so the crystal may be unstable against one.", "The values with spin–orbit coupling rest on a further run, with no atom moved. All the others leave it out.", "The hull is built from a list of measured and predicted phases of these elements, in the same method. Most of those were relaxed by a learned potential and then loosely by DFT, which in a few left the potential's cell as it was.", "In our tests the cohesive energies of 22 transition metals missed by 0.4 eV per atom on average, and a compound carries its elements' errors in proportion.", "The states at the Fermi level are averaged over about 0.1 eV.", "A crystal with this formula and space group has been made, but this one began from another, predicted structure, and needn't have the same arrangement of atoms.", "The formation energy is relative to bcc Ba, fcc Cu and grey Sn.", "r²SCAN puts grey tin, the reference for Sn, about 0.1 eV per atom too far below white tin, the metal (against the real difference in Mehl et al., arXiv:2010.07168). So a metal's formation energy can be about 0.1 eV too high for each Sn atom, as our fit to measured intermetallics also finds, with a wide scatter. That changes its energy above the hull only where elemental Sn is a competing phase."], "values": {"formation_energy_eV_per_atom": -0.435, "energy_above_hull_meV_per_atom": 87, "cohesive_energy_eV_per_atom": 3.55, "band_gap_eV": 0.0, "states_at_fermi_level_per_eV_per_atom": 0.31, "unenhanced_sommerfeld_coefficient_mJ_per_K2_per_mol_of_atoms": 0.73, "density_g_per_cm3": 6.69, "volume_Å3_per_atom": 27.21, "magnetic_order": "none", "formation_energy_with_spin_orbit_eV_per_atom": -0.434, "band_gap_with_spin_orbit_eV": 0.0, "states_at_fermi_level_with_spin_orbit_per_eV_per_atom": 0.31, "dimensions_of_bonding": 3, "is_polar": false, "nearest_neighbours_Å": {"Cu–Sn": 2.72, "Ba–Sn": 3.47}, "neighbours": {"Ba": "10 Sn (4 at 3.47, 4 at 3.94 and 2 at 3.99 Å), 3 Cu (1 at 3.61 and 2 at 3.73 Å) and 2 Ba at 4.05 Å", "Cu": "6 Sn (4 at 2.72 and 2 at 2.78 Å) and 3 Ba (1 at 3.61 and 2 at 3.73 Å)", "Sn": "3 Cu (2 at 2.72 and 1 at 2.78 Å), 3 Sn (1 at 2.97 and 2 at 3.23 Å) and 5 Ba (2 at 3.47, 2 at 3.94 and 1 at 3.99 Å)"}, "lowest_mixture_of_other_formulas": [{"formula": "BaSn2", "space_group": "P-3m1", "share_of_atoms": 0.75, "formation_energy_eV_per_atom": -0.696, "structure_is_from": "the Materials Project"}, {"formula": "Cu", "share_of_atoms": 0.25}], "energy_above_that_mixture_meV_per_atom": 87}, "structure": {"cell": {"a": 4.351, "b": 13.267, "c": 7.541}, "sites": [["Ba", "4c", 0, 0.056, 0.25], ["Cu", "4c", 0, 0.7839, 0.25], ["Sn", "8f", 0, 0.3349, 0.0529]], "relaxed_in": "r²SCAN", "before_relaxation": {"source": "a calculated one from the Alexandria database", "space_group": "Cmcm", "cell": {"a": 4.388, "b": 13.207, "c": 7.695}, "sites": [["Ba", "4c", 0, 0.0574, 0.25], ["Cu", "4c", 0, 0.7832, 0.25], ["Sn", "8f", 0, 0.3365, 0.0536]]}}, "notes_on_the_results": {"notes": ["Another structure of this formula, one from the Materials Project in space group Cmcm too but with its atoms arranged differently, lies 62 meV per atom below the crystal. That structure has a formation energy of −0.496 eV per atom and 27.5 Å³ per atom, and is listed with 8 atoms in its primitive cell. On its own mesh of k-points, that structure's gap is zero in r²SCAN.", "No moments survive from a start with parallel spins."]}, "run_times": {"relaxation_and_ground_state": ["The learned potential PET-MAD, first guess at the structure, which DFT may not use (8 atoms): 12 s on 4 vCPUs (AMD EPYC).", "r²SCAN single point, 4 runs (8 atoms): from 16 s (144 k-points, light settings) to 27 s (144 k-points, spin-polarised, light settings) on 4 vCPUs (Intel Xeon), summing to 87 s.", "r²SCAN relaxation (8 atoms, 162 k-points, 7 steps): 19 s on 16 vCPUs (Intel Xeon).", "r²SCAN single point with band energies (8 atoms, 216 k-points, bands at 190 k-points): 22 s on 16 vCPUs (Intel Xeon).", "r²SCAN single point with density of states (8 atoms, 96 k-points, 768-point k-mesh for the density of states): 15 s on 16 vCPUs (Intel Xeon).", "r²SCAN+SOC single point with density of states (8 atoms, 96 k-points, 768-point k-mesh for the density of states): 30 s on 16 vCPUs (Intel Xeon).", "Together these used 30 vCPU-minutes."]}}